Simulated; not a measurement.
{"material": "amorphous In₅₈Sn₂₇Ga₁₅ oxide", "family": "amorphous oxide semiconductors", "design": {"base": "In", "second": "Sn", "second_percent": 27, "third": "Ga", "third_percent": 15, "fourth": null, "fourth_percent": 0}, "nominal_atomic_percent": {"Ga": 5.69, "In": 22.01, "O": 62.05, "Sn": 10.25}, "method": "One cell of this glass, which learned potentials quenched from the melt and DFT then relaxed. One cell's values scatter about the glass's. Springs kept the hot anions from pairing. So fast a quench leaves more disorder than a real glass has, and the composition may really crystallise or unmix. VASP then calculated the cells in r²SCAN+rVV10 at one k-point, without spin. A cell counts as relaxed if no force is over 0.15 eV/Å. A learned potential proposes how the ions follow a strain or a field, and directions in which it slides are pinned. That can leave one cell's modulus a fifth too high. The moduli are Voigt's averages, an upper bound. Neighbours are counted within 1.32 times the cation's usual distance to its three nearest anions, and their means are over the cations. The mean bond length averages each kind of bond's median. The formation energy is from the elements' crystals and molecules, whose runs had their own cutoff and k-meshes, with no correction. The electrons' responses are plain r²SCAN's. The spectrum is of independent electrons on a finer mesh, with the empty bands raised by HSE06's shift. Tauc's line is fitted where α is 30,000 to 200,000 per cm, and no gap is given where it ends well below the cells' lowest transitions. The index is at 633 nm, from ε∞ in a finite field, with that spectrum's dispersion.", "check_against_measurements": {"summary": "Against measurements on dense films and bulk glasses of oxides and oxynitrides, this method's mean error, and its root-mean-square error in a change, were: density 1% low and 5% (45 cases); Young's modulus 18% low and 21% (29 cases); index 1% high and 3% (34 cases); dielectric constant κ 3% low and 37% (76 cases); Tauc gap 13% low and 23% (31 cases, and 1 with no value). Over amorphous materials of all sorts, they were 1% high and 2% for 50 bond lengths, and 1% high and 13% for 53 coordination numbers. No formation energy or thermal conductivity was compared.", "properties": {"density": {"bar": "met", "least_change_taken_as_resolved": "12%"}, "Young's modulus": {"bar": "missed, with an error in a change of 21% (23% among films), against a bar of 11% and 64% for predicting no change", "least_change_taken_as_resolved": "26%"}, "refractive index": {"bar": "missed, with an error in a change of 4.1% among films, against a bar of 3.5% and 19% for predicting no change", "least_change_taken_as_resolved": "7%"}, "dielectric constant κ": {"bar": "missed, with an error in a change of 37% (45% among films), against a bar of 15% and 90% for predicting no change", "least_change_taken_as_resolved": "57%"}, "mean bond length": {"bar": "missed, with an error in a change of 2.7% among films, against a bar of 2% and 22% for predicting no change", "least_change_taken_as_resolved": "4%"}, "mean coordination number": {"bar": "missed, with an error in a change of 13% (15% among films), against a bar of 10% and 69% for predicting no change", "least_change_taken_as_resolved": "17%"}}}, "atoms_in_the_cell": {"Ga": 6, "In": 22, "O": 62, "Sn": 10}, "density_g_per_cm3": 6.576, "youngs_modulus_gpa": 123.198, "mean_coordination": 5.474, "mean_bond_length_angstrom": 2.1, "formation_energy_ev_per_atom": -1.804, "bulk_modulus_gpa": 116.179, "shear_modulus_gpa": 46.551, "failures": [], "structure_from_the_learned_potential": {"cubic_cell_side_angstrom": 10.915, "positions_angstrom": {"Ga": [[1.548, 8.501, 7.742], [9.79, 1.544, 2.756], [4.291, 7.005, 9.107], [5.639, 4.279, 10.273], [1.796, 7.063, 10.715], [6.614, 5.939, 1.73]], "In": [[9.329, 5.99, 10.652], [8.727, 3.313, 6.765], [6.555, 2.562, 3.348], [8.831, 8.544, 7.696], [9.031, 7.932, 2.927], [9.874, 10.478, 0.135], [6.897, 10.427, 2.347], [4.254, 10.514, 4.405], [6.501, 7.355, 4.996], [2.82, 1.238, 7.314], [0.062, 2.299, 10.003], [7.978, 10.742, 5.418], [1.238, 6.812, 3.557], [1.799, 0.662, 1.958], [1.393, 2.964, 4.946], [7.387, 0.653, 8.838], [6.977, 8.709, 10.518], [4.972, 9.862, 7.557], [4.884, 4.065, 6.076], [10.445, 0.771, 7.49], [2.024, 10.058, 10.218], [3.82, 3.758, 2.348]], "O": [[0.789, 9.89, 1.006], [6.718, 4.038, 7.129], [3.14, 5.916, 10.121], [1.043, 1.029, 5.97], [3.103, 0.567, 0.327], [8.523, 9.438, 1.407], [8.523, 9.814, 9.456], [7.608, 9.056, 4.087], [8.891, 1.509, 10.21], [0.369, 6.163, 0.428], [5.76, 7.414, 0.663], [1.928, 2.218, 8.843], [10.761, 7.572, 7.319], [4.979, 2.012, 1.846], [8.274, 6.724, 1.37], [9.908, 3.94, 0.318], [7.673, 4.218, 2.203], [4.822, 8.786, 5.617], [6.42, 0.595, 4.134], [1.117, 8.291, 9.534], [8.313, 6.362, 4.307], [4.884, 6.107, 5.86], [1.861, 8.927, 5.929], [3.093, 7.701, 3.666], [10.491, 5.774, 2.853], [6.473, 2.513, 10.434], [9.201, 5.19, 7.654], [5.021, 3.689, 4.074], [7.101, 9.957, 7.19], [10.872, 8.458, 3.762], [2.932, 8.19, 0.715], [5.253, 4.801, 1.095], [2.728, 10.126, 8.207], [7.596, 4.711, 10.14], [2.171, 2.537, 3.049], [4.889, 9.727, 2.611], [4.202, 3.186, 9.869], [10.342, 2.746, 8.025], [1.605, 3.415, 0.221], [7.376, 7.251, 6.87], [10.614, 4.221, 5.524], [8.22, 7.202, 9.37], [8.353, 1.275, 7.002], [10.487, 3.239, 3.085], [1.085, 5.125, 8.565], [3.084, 7.357, 7.703], [0.222, 0.18, 9.387], [2.186, 10.644, 3.766], [9.878, 0.318, 4.083], [8.152, 3.14, 4.715], [4.384, 0.555, 6.203], [9.943, 9.959, 6.384], [5.434, 5.58, 8.893], [6.296, 10.663, 0.323], [10.796, 1.367, 1.222], [8.065, 1.585, 2.054], [1.69, 6.081, 5.515], [2.252, 5.237, 2.414], [5.285, 0.654, 8.89], [5.311, 8.502, 9.109], [5.677, 6.751, 3.14], [2.979, 3.249, 6.375]], "Sn": [[4.355, 7.891, 2.059], [4.93, 1.244, 10.85], [0.588, 4.412, 1.614], [0.17, 5.64, 6.932], [2.495, 4.058, 9.413], [7.309, 5.734, 8.154], [9.113, 4.631, 3.81], [8.126, 2.991, 0.481], [3.341, 7.356, 5.689], [0.547, 10.077, 4.854]]}}, "structure_relaxed_by_dft": {"cubic_cell_side_angstrom": 10.897, "positions_angstrom": {"Ga": [[1.541, 8.489, 7.725], [9.769, 1.539, 2.749], [4.29, 7.002, 9.109], [5.626, 4.272, 10.254], [1.787, 7.043, 10.686], [6.602, 5.924, 1.718]], "In": [[9.322, 5.977, 10.626], [8.716, 3.301, 6.754], [6.529, 2.554, 3.348], [8.816, 8.532, 7.678], [9.017, 7.915, 2.917], [9.867, 10.449, 0.136], [6.884, 10.416, 2.336], [4.252, 10.501, 4.392], [6.487, 7.355, 4.986], [2.828, 1.237, 7.313], [0.062, 2.297, 9.99], [7.966, 10.721, 5.408], [1.234, 6.808, 3.55], [1.789, 0.672, 1.958], [1.4, 2.966, 4.957], [7.378, 0.648, 8.82], [6.977, 8.693, 10.502], [4.963, 9.847, 7.539], [4.884, 4.056, 6.08], [10.437, 0.766, 7.482], [2.028, 10.026, 10.211], [3.803, 3.753, 2.345]], "O": [[0.792, 9.863, 1.026], [6.717, 4.024, 7.122], [3.138, 5.89, 10.113], [1.049, 1.032, 5.961], [3.092, 0.572, 0.328], [8.505, 9.413, 1.392], [8.524, 9.801, 9.433], [7.6, 9.045, 4.073], [8.872, 1.5, 10.198], [0.363, 6.162, 0.45], [5.742, 7.385, 0.637], [1.917, 2.214, 8.832], [10.735, 7.56, 7.289], [4.963, 2.004, 1.846], [8.267, 6.708, 1.363], [9.894, 3.934, 0.319], [7.654, 4.205, 2.203], [4.815, 8.774, 5.601], [6.405, 0.59, 4.132], [1.084, 8.275, 9.517], [8.285, 6.351, 4.303], [4.881, 6.094, 5.847], [1.866, 8.912, 5.909], [3.092, 7.688, 3.648], [10.465, 5.773, 2.859], [6.463, 2.504, 10.412], [9.19, 5.18, 7.657], [4.993, 3.682, 4.075], [7.089, 9.926, 7.17], [10.846, 8.445, 3.768], [2.955, 8.192, 0.657], [5.225, 4.786, 1.098], [2.727, 10.104, 8.194], [7.58, 4.707, 10.134], [2.149, 2.548, 3.05], [4.888, 9.703, 2.599], [4.194, 3.168, 9.842], [10.314, 2.743, 8.023], [1.614, 3.42, 0.229], [7.374, 7.23, 6.847], [10.588, 4.212, 5.514], [8.207, 7.191, 9.356], [8.339, 1.266, 6.986], [10.448, 3.241, 3.07], [1.078, 5.129, 8.566], [3.082, 7.346, 7.694], [0.234, 0.175, 9.377], [2.188, 10.638, 3.762], [9.86, 0.314, 4.078], [8.125, 3.128, 4.71], [4.381, 0.563, 6.188], [9.938, 9.936, 6.371], [5.422, 5.566, 8.864], [6.28, 10.643, 0.314], [10.778, 1.371, 1.207], [8.039, 1.571, 2.051], [1.688, 6.058, 5.506], [2.251, 5.239, 2.412], [5.269, 0.663, 8.86], [5.322, 8.496, 9.089], [5.67, 6.747, 3.129], [2.974, 3.255, 6.386]], "Sn": [[4.345, 7.877, 2.039], [4.915, 1.242, 10.822], [0.585, 4.407, 1.624], [0.167, 5.63, 6.924], [2.494, 4.046, 9.391], [7.299, 5.726, 8.138], [9.084, 4.625, 3.808], [8.112, 2.982, 0.483], [3.339, 7.339, 5.676], [0.551, 10.062, 4.848]]}}, "run_times": ["melt and quench on the learned potential PET-MAD-S 1.6 (with VASP's single points, to correct its pressure), 6 runs (100 to 103 atoms): 3,362 to 5,047 s each on 16 vCPUs (AMD EPYC, Intel Xeon).", "r²SCAN+rVV10 relaxation in VASP, 6 runs (100 to 103 atoms): 772 to 3,905 s each on 16 vCPUs (AMD EPYC, Intel Xeon).", "r²SCAN response to a field in VASP, 4 runs (100 to 103 atoms): 2,013 to 4,693 s each on 16 vCPUs (AMD EPYC, Intel Xeon).", "r²SCAN+rVV10 force constants in VASP, 4 runs (100 to 103 atoms): 1,972 to 2,566 s each on 16 vCPUs (AMD EPYC).", "r²SCAN+rVV10 elastic constants in VASP, 6 runs (100 to 103 atoms): 3,132 to 4,481 s each on 16 vCPUs (AMD EPYC).", "HSE06 levels in VASP, 4 runs (100 to 103 atoms): 318 to 586 s each on 16 vCPUs (AMD EPYC, Intel Xeon).", "r²SCAN optical spectrum in VASP, 4 runs (100 to 103 atoms): 1,528 to 10,417 s each on 16 vCPUs (AMD EPYC)."]}